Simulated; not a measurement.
{"formula": "Cr2Ru3Ir3", "space_group": "Pm", "property": "electric field gradients and quadrupole couplings", "method": {"name": "r²SCAN", "program": "dft", "known_error": "These runs use the DFT code's usual PAW data, as the ground state did."}, "notes": ["The gradients are for atoms at rest. Vzz is the tensor's principal value of largest size. A coupling is the size of eQVzz/h, for the isotope's tabulated quadrupole moment Q (Stone, IAEA, INDC(NDS)-0833, 2021). A site's number counts its element's sites in the structure's order.", "Spin–orbit coupling is left out, which can move the gradients at and beside Ir. In our tests it moved some heavy elements' by next to nothing, and Bi's in Bi₂Se₃ by over half.", "The gradients are those of the magnetic state, whose order, uneven filling of the orbitals or slight distortion can give a site a gradient or an asymmetry that the structure's symmetry forbids. Where it makes a site's atoms differ, the largest is given. An NQR line leaves out the hyperfine field of that order, which would split it.", "The remaining notes are on the crystal's structure and ground state.", "r²SCAN puts the magnetic metals Cr, Fe and Co too low in energy beside many of their compounds, so one that has been made can seem unstable, most of all where that element is among its competing phases.", "The magnetic orders were compared without spin–orbit coupling, which is strong on Ru, and can change which is lowest.", "r²SCAN can give a metal moments that are too large, or that the real one lacks, and can choose the wrong order."], "values": {"sites": {"Cr1": {"Vzz_1e21_V_per_m2": -0.58, "asymmetry": 0.63, "isotope": "53Cr", "quadrupole_coupling_size_MHz": 2.12, "highest_NQR_line_MHz": 1.13}, "Cr2": {"Vzz_1e21_V_per_m2": -0.78, "asymmetry": 0.61, "isotope": "53Cr", "quadrupole_coupling_size_MHz": 2.82, "highest_NQR_line_MHz": 1.49}, "Ru1": {"Vzz_1e21_V_per_m2": 0.95, "asymmetry": 0.69, "isotope": "101Ru", "quadrupole_coupling_size_MHz": 10.5, "highest_NQR_line_MHz": 2.93}, "Ru2": {"Vzz_1e21_V_per_m2": 1.06, "asymmetry": 0.58, "isotope": "101Ru", "quadrupole_coupling_size_MHz": 11.7, "highest_NQR_line_MHz": 3.33}, "Ru3": {"Vzz_1e21_V_per_m2": -1.08, "asymmetry": 0.38, "isotope": "101Ru", "quadrupole_coupling_size_MHz": 12.0, "highest_NQR_line_MHz": 3.52}, "Ir1": {"Vzz_1e21_V_per_m2": 2.67, "asymmetry": 0.57, "Vzz_axis": "towards a neighbouring Cr", "isotope": "191Ir", "quadrupole_coupling_size_MHz": 52.7, "highest_NQR_line_MHz": 27.7}, "Ir2": {"Vzz_1e21_V_per_m2": -2.41, "asymmetry": 0.35, "Vzz_axis": "at 54° to its shortest bond (to Cr)", "isotope": "191Ir", "quadrupole_coupling_size_MHz": 47.5, "highest_NQR_line_MHz": 24.2}, "Ir3": {"Vzz_1e21_V_per_m2": -3.21, "asymmetry": 0.15, "Vzz_axis": "at 54° to its shortest bond (to Cr)", "isotope": "191Ir", "quadrupole_coupling_size_MHz": 63.3, "highest_NQR_line_MHz": 31.8}}}, "structure": {"cell": {"a": 5.412, "b": 4.295, "c": 5.41, "beta": 120.13}, "sites": [["Cr", "1a", 0, 0, 0], ["Cr", "1b", 0.3333, 0.5, 0.6655], ["Ru", "1a", 0.0015, 0, 0.5026], ["Ru", "1a", 0.4972, 0, 0.9965], ["Ru", "1b", 0.8355, 0.5, 0.6675], ["Ir", "1a", 0.4995, 0, 0.5017], ["Ir", "1b", 0.3303, 0.5, 0.1619], ["Ir", "1b", 0.8331, 0.5, 0.1633]], "relaxed_in": "r²SCAN", "starting_structure": "a calculated one from the Open Quantum Materials Database"}, "ground_state": {"method": "r²SCAN", "program": "dft", "energy_above_hull_meV_per_atom": 17, "magnetic_order": "ferrimagnetic"}, "notes_on_the_results": {"notes": ["By Löwdin's projections in the DFT code, Ir1's d orbitals hold 7.86 electrons, and dxy + dx²−y² − (dxz + dyz)/2 − dz² is −0.02, with z along the axis of Vzz; Ir2's d orbitals hold 7.85 electrons, and dxy + dx²−y² − (dxz + dyz)/2 − dz² is +0.01, with z along the axis of Vzz; Ir3's d orbitals hold 7.86 electrons, and dxy + dx²−y² − (dxz + dyz)/2 − dz² is +0.02, with z along the axis of Vzz. These counts move charge from anions to cations, so they compare only between sites with like neighbours, and to about 0.03 electron. A positive imbalance makes Vzz more positive, but uneven p orbitals, which aren't counted, often outweigh it.", "The gradient at Ir1, Ir2 and Ir3 is less sure than the known error says.", "At Cr1, Cr2, Ru1, Ru2 and Ru3, a coarser mesh of k-points may change the gradient by up to a quarter, or by 0.04 × 10²¹ V/m² where it is small."]}, "run_times": {"this_property": ["r²SCAN single point with electric field gradients (8 atoms, 3,510 k-points, spin-polarised): 2.0 min on 16 vCPUs (Intel Xeon).", "r²SCAN single point with electric field gradients on a coarser k-mesh as a check (8 atoms, 1,728 k-points, spin-polarised): 96 s on 16 vCPUs (Intel Xeon).", "r²SCAN single point (8 atoms, 900 k-points, spin-polarised): 91 s on 16 vCPUs (AMD EPYC).", "Together these used 82 vCPU-minutes."]}}